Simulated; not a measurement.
{"formula": "Ag2CuF4", "space_group": "Cmmm", "property": "infrared spectrum", "method": {"name": "r²SCAN, from the harmonic vibrations at Γ and the Born charges, with those charges from Berry phases, and with the electronic permittivity in HSE06", "program": "dft", "known_error": "In our tests of r²SCAN on 200 measured infrared and Raman lines of 41 crystals, half of the frequencies were within 1.6% and nine in ten within 7%, soft ones worst, but no intensity was compared with a measurement; none of those tests was on a magnet."}, "notes": ["In our tests HSE06's electronic permittivity was 5% below the measured one in MnO, and 7 to 25% below PBEsol+U's in four oxides.", "By symmetry, the optical modes are 2Ag + 2B1g + B2g + B3g, seen in Raman spectra alone; 3B1u + 4B2u + 4B3u, seen in infrared spectra alone; and Au, seen in neither.", "Only a few kinds of bond are examined in naming a mode's motion, so it may also stretch others.", "The lines are at their harmonic, transverse frequencies, and a negative one is imaginary. Stability away from Γ wasn't calculated. Intensities are areas, averaged over directions and for a mole of the formula as it's written. A relative one has the largest as 100, and is null where symmetry forbids the line. Brackets give the direction of the field that is absorbed. Only the main shares of the kinetic energy are given.", "The remaining notes are on the crystal's structure and ground state.", "r²SCAN can choose the wrong magnetic order, or give one to a crystal that really has none."], "caution": "Some of these results are doubtful; see the notes after them.", "structure": {"cell": {"a": 7.73, "b": 9.195, "c": 3.159}, "sites": [["Ag", "4e", 0.25, 0.25, 0], ["Cu", "2c", 0.5, 0, 0.5], ["F", "4g", 0.3196, 0, 0], ["F", "4j", 0, 0.2955, 0.5]], "relaxed_in": "r²SCAN", "starting_structure": "a calculated one from the Alexandria database"}, "values": {"infrared_active_lines": 11, "strongest_line_cm-1": null, "as_calculated_for_the_unstable_structure": {"strongest_line_cm-1": 309, "its_intensity_km_per_mol": 198, "total_intensity_km_per_mol": 1086, "highest_polar_longitudinal_frequency_cm-1": 521, "lines": [{"frequency_cm-1": -202, "symmetry": "B2g", "relative_intensity": null, "raman_active": true, "kinetic_energy": "F 100%", "motion": "stretches Cu–F"}, {"frequency_cm-1": 48, "symmetry": "Au", "relative_intensity": null, "raman_active": false, "kinetic_energy": "Ag 100%"}, {"frequency_cm-1": 58, "symmetry": "B3u (∥ a)", "relative_intensity": 4, "raman_active": false, "kinetic_energy": "Ag 69%, Cu 21%"}, {"frequency_cm-1": 66, "symmetry": "B2u (∥ b)", "relative_intensity": 1, "raman_active": false, "kinetic_energy": "Ag 77%, Cu 16%"}, {"frequency_cm-1": 72, "symmetry": "B1u (∥ c)", "relative_intensity": 25, "raman_active": false, "kinetic_energy": "Ag 38%, Cu 32%, F 30%"}, {"frequency_cm-1": 112, "symmetry": "B1g", "relative_intensity": null, "raman_active": true, "kinetic_energy": "F 100%"}, {"frequency_cm-1": 146, "symmetry": "B3g", "relative_intensity": null, "raman_active": true, "kinetic_energy": "F 100%"}, {"frequency_cm-1": 158, "symmetry": "B3u (∥ a)", "relative_intensity": 23, "raman_active": false, "kinetic_energy": "Ag 63%, F 23%"}, {"frequency_cm-1": 162, "symmetry": "B2u (∥ b)", "relative_intensity": 16, "raman_active": false, "kinetic_energy": "Ag 56%, Cu 25%, F 19%"}, {"frequency_cm-1": 210, "symmetry": "B1u (∥ c)", "relative_intensity": 76, "raman_active": false, "kinetic_energy": "F 79%, Cu 20%"}, {"frequency_cm-1": 244, "symmetry": "B3u (∥ a)", "relative_intensity": 41, "raman_active": false, "kinetic_energy": "F 94%"}, {"frequency_cm-1": 265, "symmetry": "B1u (∥ c)", "relative_intensity": 75, "raman_active": false, "kinetic_energy": "F 70%, Cu 30%", "motion": "stretches Cu–F"}, {"frequency_cm-1": 276, "symmetry": "B3u (∥ a)", "relative_intensity": 94, "raman_active": false, "kinetic_energy": "F 51%, Cu 47%", "motion": "stretches Cu–F"}, {"frequency_cm-1": 276, "symmetry": "Ag", "relative_intensity": null, "raman_active": true, "kinetic_energy": "F 100%", "motion": "stretches Cu–F"}, {"frequency_cm-1": 309, "symmetry": "B2u (∥ b)", "relative_intensity": 100, "raman_active": false, "kinetic_energy": "F 90%"}, {"frequency_cm-1": 333, "symmetry": "B1g", "relative_intensity": null, "raman_active": true, "kinetic_energy": "F 100%"}, {"frequency_cm-1": 429, "symmetry": "Ag", "relative_intensity": null, "raman_active": true, "kinetic_energy": "F 100%", "motion": "stretches Cu–F"}, {"frequency_cm-1": 477, "symmetry": "B2u (∥ b)", "relative_intensity": 94, "raman_active": false, "kinetic_energy": "F 62%, Cu 38%", "motion": "stretches Cu–F"}]}}, "ground_state": {"method": "r²SCAN", "program": "dft", "energy_above_hull_meV_per_atom": 60, "magnetic_order": "antiferromagnetic", "kind_of_order_is_decided_in_this_method": false}, "notes_on_the_results": {"notes": ["The second strongest line, at 477 cm⁻¹, is 94% as strong as the strongest, so a small error could make them change places. No line or strength counts as a value, since the structure is unstable.", "The Born charges, as means over directions and each element's atoms, are 1.36 for Ag, 1.85 for Cu and −1.14 for F. A line's dipole needn't follow from the mean Born charges, since their principal values run from 0.92 to 1.99 for Ag and from 1.46 to 2.09 for Cu.", "An imaginary frequency means that in r²SCAN the crystal would distort along that vibration. Moving the atoms along the vibration at 202i cm⁻¹ would lower the space group to C2/m.", "The remaining notes are on the crystal's structure and ground state.", "The crystal lies 60 meV per atom above another structure of this formula, one from our own calculations in space group P2_1/c.", "The magnetic order is undecided, since the lowest states are too close to rank with confidence.", "The gap depends on the order: in r²SCAN and on the same k-points, another state, with a net moment of 1.0 μB per formula unit, has a gap that is 0.11 eV narrower.", "Without a U, the gap in r²SCAN of a compound with moments on an open d shell can be several times too narrow."]}, "run_times": {"this_property": ["r²SCAN finite-difference Γ-point phonons with their ground state (14 atoms, 108 k-points, spin-polarised): 4.2 min on 16 vCPUs (Intel Xeon).", "r²SCAN single point with Berry-phase polarisation, 11 runs (14 atoms, 240 k-points, spin-polarised): 23 to 65 s each on 16 vCPUs (Intel Xeon), summing to 6.9 min.", "HSE06 single point (14 atoms, 40 k-points, spin-polarised): 46 s on 16 vCPUs (Intel Xeon).", "HSE06 DFPT permittivity and Born charges with their ground state (14 atoms, 40 k-points, further k-points of its own for the field's response, spin-polarised): 7.3 min on 32 vCPUs (Intel Xeon).", "Together these used 7.1 vCPU-hours."]}}